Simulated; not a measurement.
{"fragment": "Rh(MeCp)(chd)", "formula": "RhC12H15", "covered_by": "CO*, 13 in the cell, or 7.3 a nm²", "abbreviations": {"MeCp": "methylcyclopentadienyl, C6H7", "chd": "1,3-cyclohexadiene, C6H8"}, "face": "Rh(211)", "about": "Part of a network of reactions for the thermal atomic layer deposition of Rh on itself. The slab was cut from the crystal at rev-vdW-DF2's lattice (a = 3.811 Å), and is 8.4 Å thick, with its lowest 50% of atoms held. It has (111) terraces three atoms wide, between (100) steps. In rev-vdW-DF2's tests of this slab with Cl, CO and an adatom, a finer k-mesh than the energies' moved an energy of adsorption by up to 0.02 eV (1.3%), a wider cell (where the site was the same) by 0.006 eV (0.4%), and more held layers by 0.03 eV (1.7%), where the percentages are of those energies' mean size. The clean slab has no moment in rev-vdW-DF2, but r²SCAN+rVV10 has a magnetic state that is 2 meV an atom lower, which isn't used.", "method": "Plane-wave PAW DFT in our DFT code. rev-vdW-DF2 made the structures and vibrations, from starts that learned potentials proposed, and r²SCAN+rVV10, optB88-vdW and RPBE are single points on those structures. optB88-vdW is close kin to rev-vdW-DF2, so their agreement shows little. RPBE has no dispersion, so it binds large fragments too weakly, to the slab and to each other. A star marks what is adsorbed. Energies are electronic, with no zero-point energy unless they say so. PET-MAD ran with D3 dispersion. The slab is Rh120, with its lowest 60 atoms held, in a cell of 1.78 nm² by 30 Å, with a dipole correction. Its k-mesh is 2×2 shifted for structures and 2×2 shifted for energies, which are extrapolated from a Gaussian smearing of 0.2 eV. Each energy had a search for lower electronic states. rev-vdW-DF2's also tested for a magnet, and the other methods have spin only where it found one. In a bond or a structure the slab's atoms are marked (s) and the layer's (l), and z is from the slab's highest atom under the layer alone. Atoms count as bonded within 1.22 times the sum of their covalent radii plus 0.1 Å, and hollows of different stacking aren't told apart. Wavenumbers are with the slab held still, so by the reduced mass the stretch of a bond to one of its atoms is too low, by up to about half where that atom is much the lighter. The layer is held still too, so the stretch of a heavy atom's bond to one of its light atoms can be several times too low. The layer's copies are spectators, and whatever the equation names is added to them. Every structure has that same count, which stay whole on the slab but are arranged anew, and its energy is taken against the layer alone, as its own search arranged it, which needn't be the lowest way. What is added can squeeze the spectators into the rest of a small cell, which can cost more than on a wide face at this coverage. Only a metal atom that is added, bare or in a complex, may bond to spectators, and not if one of its ligands is their like. Any other bond to one counts as another species, and so as another step. Whether such a layer would form, or last at a process's temperature, isn't tested here.", "the_layer_alone_in_rev-vdW-DF2": {"copies_by_their_bonds": {"C to 2 Rh": 9, "C to 3 Rh": 4}}, "known_errors": ["Against 9 binding energies of H, O and small molecules on Ru, Rh and Ir, derived from measurements, the mean absolute error was 0.33 eV (29% of the mean size) in rev-vdW-DF2, 0.49 (43%) in r²SCAN+rVV10, 0.33 (29%) in optB88-vdW and 0.29 (25%) in RPBE. In rev-vdW-DF2, all of them were too strong. RPBE's error is mostly that of NH₃ and two alkanes, which it binds too weakly or not at all. In rev-vdW-DF2, 7 differences between them of over 0.2 eV (0.61 on average) were 25% off, and 100% had the right sign. So rev-vdW-DF2 missed our pass mark (0.2 eV and 25%, with differences under 50% off and 85% right in sign). Trends between faces are barely tested. No measured case had a halogen, a precursor or a large ligand, or was on Mo or a compound.", "In all 26 whole reactions that were checked against tabulated enthalpies (of metal halides, carbonyls and RuO₄), all four methods put the way from the gaseous precursor to the film too far uphill, by a mean 1.6 to 1.9 eV a molecule (47% to 57% of the mean size). Their spread doesn't show this error, and how it's shared among the steps is unknown.", "That check is of clean faces. Among spectators only two values were checked, water's binding among O on Ru and CO's barrier to burning among O on Rh (with 0.44 of a layer, against the measured 0.5), and the mean absolute error was 0.18 eV (20% of the mean size) in rev-vdW-DF2, 0.33 (37%) in r²SCAN+rVV10, 0.18 (21%) in optB88-vdW and 0.27 (30%) in RPBE. These are too few for a pass.", "A lower arrangement may exist. A fragment that is no step's reactant has seldom had such a start.", "Of 161 random states and tops on covered faces, a search twice as long from another seed found one lower by over 0.1 eV for 29 (18%), by 1.12 eV at most, and only a higher one for 25. It found one for 1 of the 2 that had none.", "In 14 random cases with no spin in the narrower cells, VASP's r²SCAN+rVV10 gave the saddles' heights over their two ends within 0.008 eV of this program's on average (1.0% of their mean size), and 0.04 eV at worst."], "search": "The learned potential PET-MAD relaxed 56 starts, and then 32 changes to the lowest. The starts brought the free molecule down onto the layer or into a hole in it, or took its poses from the clean face, so a lower form may lie behind a barrier. One more had DFT's state on the clean face, held while the spectators settled. Some were set aside, as it broke up (1 start). Another learned potential relaxed the lowest again. DFT relaxed 6 of the proposed structures.", "reaction": "Rh(MeCp)(chd)(g) → Rh(MeCp)(chd)*", "its_energy_eV": {"covered": {"rev-vdW-DF2": -2.39, "r²SCAN+rVV10": -2.91, "optB88-vdW": -2.57, "RPBE": 1.14, "range": "4.05 eV, 180% of their mean size (0.52 eV without RPBE)", "signs": "differ, but only by RPBE's"}, "clean": {"rev-vdW-DF2": -3.31, "r²SCAN+rVV10": -3.96, "optB88-vdW": -3.23, "RPBE": 0.03}}, "rise_from_the_clean_face_eV": {"rev-vdW-DF2": 0.92, "r²SCAN+rVV10": 1.05, "optB88-vdW": 0.67, "RPBE": 1.1, "range": "0.43 eV, 46% of their mean size (0.38 eV without RPBE)", "signs": "agree"}, "entrance": "PET-MAD pressed the molecule through the layer onto the slab and lifted it off in several ways, and DFT relaxed only the highest point of the lowest one or two, with the height of its centre held and springs that keep its bonds from stretching far, which can raise it. A point whose layer then moved by over 0.8 Å is passed over, so the easiest way in may be lower. It lay 5.3 Å from the slab, and at -0.62 eV against the free molecule in rev-vdW-DF2. So no clear barrier over the gas was seen, but the potential may hide one further in. The layer moved by up to 0.3 Å in that relaxation, so a point further in may lie higher.", "in_rev-vdW-DF2": {"bonded": "Rh to 3 Rh; C to 1 Rh (×3)", "bonded_on_the_clean_face": "Rh to 5 Rh; C to 1 Rh (×5)", "bonds_to_the_slab_Å": {"Rh1–Rh(s)": [2.62, 2.77, 2.78], "C9–Rh(s)": [2.32], "C11–Rh(s)": [2.17], "C13–Rh(s)": [2.14]}, "own_bonds_Å": {"Rh1–C6": 2.42, "C2–C6": 1.5, "Rh1–C7": 2.16, "C6–C7": 1.44, "C7–C9": 1.46, "C9–C11": 1.43, "C6–C13": 1.46, "C11–C13": 1.48, "Rh1–C15": 2.13, "Rh1–C17": 2.14, "C15–C17": 1.43, "Rh1–C19": 2.24, "C17–C19": 1.42, "C19–C21": 1.51, "C21–C24": 1.54, "Rh1–C27": 2.24, "C15–C27": 1.42, "C24–C27": 1.5}, "bader_charge_e": 0.65, "bader_charges_e": {"Rh1": 0.34, "C2": 0.04, "C6": -0.06, "C7": -0.08, "C9": -0.08, "C11": -0.09, "C13": -0.1, "C15": -0.07, "C17": -0.07, "C19": -0.06, "C21": 0.05, "C24": 0.05, "C27": -0.05}, "work_function_eV": {"the_layer_alone": 6.81, "with_it": 5.46}, "wavenumbers_cm-1": "61 66 73 82 101 108 121 131 155 162 171 194 246 278 295 313 329 335 393 449 530 540 580 585 591 614 761 762 767 796 804 822 837 851 877 881 886 909 932 934 966 976 985 991 997 1004 1032 1047 1108 1123 1149 1155 1194 1210 1256 1271 1296 1304 1322 1338 1362 1391 1398 1414 1416 1423 1438 1448 1454 2920 2928 2949 2967 2982 3010 3030 3032 3051 3065 3078 3093 3110 3113 3126", "to_the_nearest_spectators_Å": ["H28–O(l) 2.22", "H20–O(l) 2.39", "H14–C(l) 2.42"], "structure_Å": "Rh1 0.00 0.00 1.66; C2 1.48 2.48 3.39; H3 2.40 3.01 3.69; H4 0.93 2.22 4.29; H5 0.89 3.21 2.81; C6 1.84 1.27 2.58; C7 1.70 -0.09 2.99; H8 1.37 -0.39 3.98; C9 2.58 -0.92 2.18; H10 2.89 -1.93 2.45; C11 3.33 -0.06 1.31; H12 4.35 -0.26 0.99; C13 2.81 1.32 1.49; H14 3.48 2.17 1.40; C15 -1.80 -1.11 1.96; H16 -2.19 -1.69 1.13; C17 -2.08 0.29 2.08; H18 -2.68 0.81 1.33; C19 -1.39 0.97 3.12; H20 -1.40 2.06 3.08; C21 -1.24 0.33 4.47; H22 -2.16 0.55 5.04; H23 -0.43 0.81 5.03; C24 -1.01 -1.19 4.36; H25 -1.85 -1.76 4.79; H26 -0.12 -1.51 4.93; C27 -0.89 -1.62 2.92; H28 -0.46 -2.61 2.73; Rh(s) -0.52 -0.13 -0.91; Rh(s) 1.41 1.61 -0.10; Rh(s) 1.94 -1.01 -0.05; O(l) -1.16 -4.26 1.42; O(l) -2.59 3.33 1.44; C(l) 4.86 4.12 0.99"}, "doubts": ["Some of these results are doubtful; see the notes after them."], "notes_on_the_results": {"doubts": ["Rh(MeCp)(chd)* on the clean face has a ring that lies on the slab, and holds its Rh by only one carbon, so it's well on the way to splitting."]}, "run_times": ["a search for a fragment's layers with the learned potential PET-MAD (192 atoms): 8,826 s on 16 vCPUs (AMD EPYC).", "anneals by molecular dynamics, and relaxations with a learned potential, and not DFT (146 atoms): 90 s on one shared H100.", "relaxations with a learned potential, and not DFT, 2 runs (146 to 174 atoms): 2 s each on one shared H100.", "rev-vdW-DF2 relaxation of a slab in our DFT code, 10 runs (146 to 174 atoms): 480 to 3,007 s each on 16 vCPUs (AMD EPYC, Intel Xeon, Intel Xeon 6975P-C).", "rev-vdW-DF2 single point on a slab in our DFT code, with a search for lower electronic states, 7 runs (146 to 174 atoms): 87 to 1,968 s each on 16 vCPUs (AMD EPYC, Intel Xeon).", "a search for a fragment's poses with the learned potential PET-MAD (148 atoms): 2,821 s on 16 vCPUs (AMD EPYC).", "a search for a fragment's poses among spectators with the learned potential PET-MAD (174 atoms): 2,125 s on 16 vCPUs (AMD EPYC).", "a search for spectators' places around a held fragment with the learned potential PET-MAD (174 atoms): 531 s on 16 vCPUs (Intel Xeon).", "r²SCAN+rVV10 single point on a slab in our DFT code, with a search for lower electronic states, 4 runs (146 to 174 atoms): 292 to 1,313 s each on 16 vCPUs (AMD EPYC, Intel Xeon).", "optB88-vdW single point on a slab in our DFT code, with a search for lower electronic states, 4 runs (146 to 174 atoms): 104 to 490 s each on 16 vCPUs (AMD EPYC, Intel Xeon).", "RPBE single point on a slab in our DFT code, with a search for lower electronic states, 4 runs (146 to 174 atoms): 108 to 388 s each on 16 vCPUs (Intel Xeon).", "rev-vdW-DF2 force constants of an adsorbate by finite differences in our DFT code, 5 runs (174 atoms): 1,648 to 7,228 s each on 16 vCPUs (AMD EPYC, Intel Xeon).", "rev-vdW-DF2 relaxation with a molecule's height held in our DFT code, with the learned potential PET-MAD choosing the steps, 2 runs (174 atoms): 1,554 to 1,705 s each on 16 vCPUs (Intel Xeon)."]}